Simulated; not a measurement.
{"formula": "Mo2Rh3Pt3", "space_group": "Pm", "property": "Bader charges", "method": {"name": "r²SCAN, with Bader's analysis of the density", "program": "our DFT code", "known_error": "In our tests on over 100 crystals, our DFT code's and VASP's mean charges of an element differed by 0.01 e in the median, and by about 0.3 e at most, in perchlorates, where our DFT code's match a calculation with all the electrons."}, "notes": ["Sites are numbered by element in the order of the structure's list, and are given only where an element's atoms differ by 0.05 e or more.", "A Bader charge is not an oxidation state: in a salt it's usually smaller, and in an alloy it also counts how the atoms share the space.", "Our own script averages the atoms' charges, and gives any maximum of the density on a bond between two like atoms of a non-metal or metalloid to those atoms.", "Electrons between the atoms, as in an electride, count as an atom's unless the density has a maximum there.", "The values leave out spin–orbit coupling."], "values": {"mean_charges_e": {"Mo": 1.15, "Rh": -0.19, "Pt": -0.58}, "charges_of_unlike_sites_e": {"Pt1": -0.6, "Pt2": -0.53, "Pt3": -0.6}, "mean_basin_volumes_Å3": {"Mo": 12.4, "Rh": 14.3, "Pt": 16.4}}, "structure": {"cell": {"a": 5.483, "b": 4.445, "c": 5.513, "beta": 119.52}, "sites": [["Mo", "1a", 0, 0, 0], ["Mo", "1b", 0.3322, 0.5, 0.6815], ["Rh", "1a", 0.0041, 0, 0.5106], ["Rh", "1a", 0.4989, 0, 0.9999], ["Rh", "1b", 0.8402, 0.5, 0.6823], ["Pt", "1a", 0.5014, 0, 0.5124], ["Pt", "1b", 0.3301, 0.5, 0.1745], ["Pt", "1b", 0.8372, 0.5, 0.1785]], "relaxed_in": "r²SCAN", "starting_structure": "a calculated one from the Open Quantum Materials Database"}, "ground_state": {"method": "r²SCAN", "program": "our DFT code", "energy_above_hull_meV_per_atom": 43, "magnetic_order": "none"}, "run_times": {"this_property": ["Our DFT code, r²SCAN single point with Bader charges (8 atoms, 810 k-points): 28 s on 16 vCPUs (AMD EPYC)."]}}